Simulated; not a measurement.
{"formula": "RbCuPdSe5", "space_group": "P2_1/m", "property": "band gap under pressure", "method": {"name": "r²SCAN, from cells of slightly less and more volume with the shape and atoms relaxed, at 0 K", "program": "dft", "known_error": "In our tests of r²SCAN on nine mostly stiff crystals without moments, the gap's dE/d ln V was on average 1.0 eV from the measured one and its dE/dP 7 meV per GPa, though a soft crystal's error per GPa can be many times that."}, "notes": ["The remaining notes are on the crystal's structure and ground state.", "r²SCAN puts Cu's and Ag's filled d levels too high, so such a compound's gap is typically 0.6 to 1.1 eV too narrow, and can close."], "caution": "Some of these results are doubtful; see the notes after them.", "values": {"gap_slope_with_pressure_meV_per_GPa": -1.4, "gap_slope_with_log_volume_eV": 0.03, "least_direct_gap_slope_with_log_volume_eV": -0.25, "hydrostatic_bulk_modulus_GPa": 24.6}, "structure": {"cell": {"a": 6.32, "b": 7.33, "c": 9.17, "beta": 102.49}, "sites": [["Rb", "2e", 0.2376, 0.25, 0.4496], ["Cu", "2e", 0.3942, 0.25, 0.8918], ["Pd", "2a", 0, 0, 0], ["Se", "2e", 0.5389, 0.25, 0.1538], ["Se", "2e", 0.7745, 0.25, 0.8645], ["Se", "2e", 0.788, 0.25, 0.6102], ["Se", "4f", 0.1937, 0.5094, 0.792]], "relaxed_in": "r²SCAN", "starting_structure": "a measured one from the Crystallography Open Database"}, "ground_state": {"method": "r²SCAN", "program": "dft", "energy_above_hull_meV_per_atom": 0, "band_gap_eV": 1.13, "magnetic_order": "none"}, "notes_on_the_results": {"notes": ["With 2% less and more volume (steps of 0.02 in ln V), and the shape and atoms relaxed, the pressure changes by +0.53 and −0.46 GPa, which is a bulk modulus of 24.6 GPa. Each 1% of volume changes a by 0.20%, b by 0.19% and c by 0.59%, and the angles too.", "The r²SCAN gap changes by −1 meV when squeezed and by 0 meV when stretched, so dE/d ln V is 0.03 eV and dE/dP is −1.4 meV per GPa.", "The least direct gap changes by +5 meV when squeezed and by −5 meV when stretched, so its dE/d ln V is −0.25 eV and its dE/dP is 10.3 meV per GPa.", "A slope of under 1 eV in the volume is within the method's error, so even its sign is unsure."]}, "run_times": {"this_property": ["r²SCAN relaxation in a fixed cell, 7 runs (16 atoms, 90 k-points): from 15 s (1 step) to 44 s (6 steps) on 16 vCPUs (AMD EPYC), summing to 3.8 min.", "r²SCAN single point with band energies, 3 runs (16 atoms, 24 k-points): from 14 s (bands at 38 k-points) to 15 s (bands at 42 k-points) on 16 vCPUs (AMD EPYC), summing to 44 s.", "Together these used 73 vCPU-minutes."]}}